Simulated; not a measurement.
{"material": "amorphous Zr₆₇W₃₃", "nominal_atomic_percent": {"W": 33.0, "Zr": 67.0}, "how_its_cells_were_made": "The learned potential PET-MAD-S 1.6 cooled 6 melts of about 100 atoms (starting temperature 2200 to 2500 K) at 17 to 52 K/ps, with its pressure corrected to DFT's, to 45% of their starting temperature, and then to 300 K in a few ps. VASP, in r²SCAN at one k-point, without spin, then relaxed each glass's atoms and volume at 0 K. So fast a quench leaves more disorder than a real glass has, and the composition may really crystallise or unmix.", "cell": "Number 5 of 6. One cell's values scatter about the glass's.", "atoms_in_the_cell": {"W": 33, "Zr": 67}, "structure": {"method": "A learned potential's quench, relaxed in r²SCAN by VASP.", "cubic_cell_side_angstrom": 12.777, "positions_angstrom": {"W": [[7.07, 1.64, 7.98], [10.96, 0.8, 1.57], [7.53, 7.62, 7.82], [11.44, 2.23, 3.92], [9.57, 7.35, 6.32], [1.31, 2.75, 4.35], [6.81, 0.14, 10.44], [5.39, 9.01, 7.54], [7.16, 7.22, 2.31], [9.63, 4.14, 4.73], [7.05, 10.09, 2.81], [7.19, 2.79, 5.52], [9.35, 6.33, 3.34], [3.37, 11.57, 2.09], [2.18, 5.25, 8.28], [1.91, 2.81, 7.18], [11.38, 9.38, 6.3], [9.01, 9.07, 1.27], [11.3, 11.89, 7.41], [0.58, 11.24, 5.88], [8.86, 1.73, 3.46], [3.86, 8.37, 5.33], [0.46, 10.05, 8.48], [12.66, 1.09, 5.93], [2.43, 10.29, 4.21], [1.97, 2.96, 12.64], [1.41, 9.91, 1.54], [10.08, 8.99, 11.8], [12.61, 9.67, 3.83], [7.68, 9.58, 9.6], [5.87, 2.45, 10.61], [0.29, 2.46, 1.73], [11.51, 6.86, 11.06]], "Zr": [[7.85, 12.57, 5.19], [2.72, 0.38, 5.22], [8.63, 12.05, 2.09], [0.29, 9.21, 11.45], [7.29, 4.18, 2.69], [3.98, 4.36, 10.73], [7.08, 4.54, 8.76], [4.48, 8.94, 2.32], [6.96, 8.64, 12.34], [5.93, 11.46, 0.64], [10.43, 9.27, 9.06], [8.84, 2.13, 10.1], [9.77, 1.79, 6.48], [6.27, 11.61, 7.7], [9.73, 9.16, 3.86], [11.43, 10.88, 1.15], [12.4, 6.96, 8.28], [4.2, 0.81, 12.22], [2.44, 4.49, 2.22], [10.03, 4.35, 11.2], [2.82, 8.32, 9.05], [5.18, 1.03, 6.03], [5.21, 10.4, 10.26], [2.05, 7.23, 0.63], [12.18, 4.01, 6.38], [6.68, 8.34, 4.9], [5.51, 7.09, 10.05], [12.7, 4.3, 9.67], [7.39, 5.57, 5.55], [8.73, 6.82, 10.18], [10.75, 12.06, 4.45], [8.59, 10.07, 6.6], [11.9, 11.87, 10.37], [6.06, 0.99, 2.93], [5.15, 11.04, 4.63], [1.7, 6.28, 10.82], [4.64, 3.48, 7.7], [11.86, 7.89, 1.63], [2.26, 11.36, 10.36], [1.3, 0.1, 8.13], [1.18, 12.67, 0.17], [9.03, 12.23, 8.77], [9.4, 6.36, 0.47], [3.51, 9.47, 12.28], [10.1, 3.5, 1.56], [4.96, 3.41, 0.9], [1.91, 2.07, 10.19], [12.27, 4.94, 3.22], [12.54, 4.92, 0.11], [9.85, 4.86, 7.87], [7.09, 4.65, 11.96], [3.24, 10.79, 7.21], [0.62, 12.6, 3.16], [4.28, 0.75, 8.97], [5.03, 6.44, 0.47], [7.65, 1.67, 0.3], [4.32, 3.44, 4.54], [4.73, 6.35, 7.05], [1.36, 8.37, 6.29], [11.8, 6.93, 4.92], [11.77, 1.92, 11.81], [2.05, 5.4, 5.54], [11.67, 1.82, 8.67], [4.83, 6.14, 3.59], [1.77, 7.46, 3.39], [8.84, 11.54, 11.77], [3.1, 1.52, 2.3]]}}, "density": {"method": "The volume that VASP's r²SCAN gave after the learned potential's quench.", "known_error": "Against 31 measured amorphous metals it was 3% high on average, and its root-mean-square error in a change was 9%.", "g_per_cm3": 9.69}, "resistivity": {"method": "Calculated by the Kubo–Greenwood formula, in r²SCAN without spin, by our plane-wave PAW DFT code, at 500 eV on a shifted 3×3×3 mesh. The formula's delta function is broadened to a half-width of 0.1 eV at 1/e of its height. The conductivity is averaged over the axes. The structure is VASP's relaxed one, with no thermal motion, so the temperature enters only by the Fermi function. Spin–orbit coupling, localisation beyond the cell, and a real sample's impurities, voids and surfaces are left out.", "known_error": "It narrowly missed our bar on 93 measured amorphous metals with under 40% of Mn, Fe and Co. It was about 10% low on average, and the root-mean-square error of the logarithm was 26% (32% among films), against 53% for one constant. By a split made afterwards, the 71 that are based on transition metals give 21% against 28%, with 83% of clearly different pairs in the right order, where our bar is 85%. All ten that measure over 300 µΩ cm came out at 0.4 to 0.7 of that. Only one of the 93 held nitrogen, and none was a boride or phosphide of an early transition metal.", "cautions": ["Some of these results are doubtful; see the notes after them."], "at_300_k_microohm_cm": 146.0, "at_other_broadenings_microohm_cm": {"0.05 eV": 164.0, "0.2 eV": 142.0, "0.4 eV": 139.0}, "notes_on_the_results": {"cautions": ["In this cell, the program found no broadening at which the conductivity is level at 300 K.", "Among the checked alloys that were calculated at 100 to 200 µΩ cm, one constant did as well as this method (22%), so a small difference from another such alloy may not be real."]}}, "density_of_states": {"method": "Our sums over the same levels, in r²SCAN without spin, by our plane-wave PAW DFT code, each broadened by exp(−x²/s²) with s = 0.15 eV, and counting both spins.", "known_error": "It wasn't checked against measurements. A measured Sommerfeld coefficient is larger than the bare one, by the electrons' coupling to vibrations and spins.", "at_the_fermi_level_per_ev_and_atom": 0.98}, "run_times": ["r²SCAN ground state and Kubo–Greenwood sums in our DFT code (100 atoms): 432 s on 16 vCPUs (AMD EPYC)."]}